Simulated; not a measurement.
{"formula": "Y2Si2O7", "space_group": "P-1", "property": "Seebeck coefficient against doping and temperature", "of": {"carriers": "electrons"}, "method": {"name": "Boltzmann equation at a constant relaxation time, on r²SCAN's bands with spin–orbit coupling", "program": "The DFT code and BoltzTraP2 26.3.1", "known_error": "In our only tests with gaps over 1 eV in r²SCAN, on three oxides and TiCoSb, whose gaps reach 2.2 eV, it fell short of all 14 measured coefficients, typically by a third. Our checks add no k-points between the lines that a note describes, so a value can occasionally be off by several times what they show, above all where many bands cross near an edge, as in a supercell."}, "notes": ["Each mass is that of one parabolic band with as many electrons and the same conductivity or Seebeck coefficient.", "The values without an axis are for grains of all orientations side by side. In so low a symmetry the axes are the conductivity's principal ones, which are found anew at each doping and temperature.", "While one sign of carrier conducts, the coefficient depends on how the relaxation time changes with energy, and not on its length. The second set of values has scattering in proportion to the density of states, which in doped crystals missed measurements by more, nearly always falling short, and sometimes had the wrong sign.", "The highest power factor is sought among the dopings of 10¹⁷ to 10²¹ per cm³ that give the coefficient the carriers' own sign, and leave the Fermi level within 0.5 eV of the gap.", "Doping only moves the Fermi level in the static crystal's bands, which is crude at 10²¹ per cm³. Phonon drag and polarons are left out, and whether the crystal can be so doped or so heated isn't calculated.", "The remaining notes are on the crystal's structure and ground state.", "A real form can lie above another if it is made at high pressure or temperature. DFT can also misrank two forms, as r²SCAN puts rutile above anatase, and hcp Co above bcc.", "The gap in r²SCAN is typically 20 to 30% too narrow, by our tests."], "caution": "The crystal's structure or ground state is in some doubt; see the notes after the results.", "values": {"net_doping_per_cm3": [1e+18, 1e+19, 1e+20, 1e+21], "seebeck_coefficient_microvolt_per_K": {"300 K": [-436, -243, -83, -20], "600 K": [-536, -340, -160, -49], "900 K": [-619, -421, -232, -88]}, "seebeck_coefficient_with_scattering_by_density_of_states_microvolt_per_K": {"300 K": [-385, -193, -34, 100], "600 K": [-474, -278, -92, 66], "900 K": [-548, -350, -157, 18]}, "seebeck_coefficient_by_axis_microvolt_per_K": {"best conducting": {"300 K": [-439, -246, -90, -6], "600 K": [-542, -345, -164, -42], "900 K": [-618, -421, -230, -85]}, "second": {"300 K": [-435, -242, -80, -36], "600 K": [-536, -340, -164, -58], "900 K": [-625, -428, -239, -85]}, "third": {"300 K": [-434, -240, -78, -18], "600 K": [-530, -334, -150, -47], "900 K": [-612, -415, -226, -95]}}, "conductivity_over_relaxation_time_1e18_per_ohm_m_s": {"300 K": [0.039, 0.39, 3.2, 8.2], "600 K": [0.026, 0.26, 2.1, 7.1], "900 K": [0.014, 0.14, 1.2, 5.7]}, "conductivity_over_relaxation_time_by_axis_1e18_per_ohm_m_s": {"best conducting": {"300 K": [0.043, 0.42, 3.7, 10], "600 K": [0.03, 0.29, 2.4, 8.5], "900 K": [0.016, 0.16, 1.4, 6.6]}, "second": {"300 K": [0.039, 0.38, 3.1, 8.8], "600 K": [0.026, 0.25, 2.0, 7.5], "900 K": [0.014, 0.13, 1.2, 5.9]}, "third": {"300 K": [0.036, 0.36, 2.8, 5.3], "600 K": [0.024, 0.23, 1.8, 5.2], "900 K": [0.012, 0.12, 1.0, 4.5]}}, "fermi_level_above_the_conduction_band_bottom_eV": {"300 K": [-0.07, 0.0, 0.1, 0.27], "600 K": [-0.21, -0.08, 0.05, 0.23], "900 K": [-0.39, -0.21, -0.03, 0.18]}, "conductivity_mass_in_electron_masses": {"300 K": [0.72, 0.73, 0.88, 3.5], "600 K": [1.1, 1.1, 1.3, 4.0], "900 K": [2.0, 2.1, 2.4, 5.0]}, "seebeck_mass_in_electron_masses": {"300 K": [0.64, 0.64, 0.63, 0.66], "600 K": [0.7, 0.7, 0.72, 0.83], "900 K": [0.88, 0.88, 0.91, 1.0]}, "highest_power_factor_over_relaxation_time_1e10_W_per_m_K2_s": {"300 K": 2.8, "600 K": 5.4, "900 K": 7.0}, "doping_at_that_power_factor_per_cm3": {"300 K": 3e+19, "600 K": 8e+19, "900 K": 2e+20}, "seebeck_coefficient_at_that_power_factor_microvolt_per_K": {"300 K": -152, "600 K": -174, "900 K": -182}, "gap_of_these_bands_eV": 5.47}, "structure": {"cell": {"a": 6.608, "b": 6.637, "c": 12.031, "alpha": 94.32, "beta": 91.03, "gamma": 91.83}, "sites": [["Y", "2i", 0.0496, 0.328, 0.1155], ["Y", "2i", 0.1168, 0.0909, 0.3584], ["Y", "2i", 0.3278, 0.8264, 0.1086], ["Y", "2i", 0.3693, 0.219, 0.6332], ["Si", "2i", 0.1442, 0.6262, 0.3808], ["Si", "2i", 0.1549, 0.1486, 0.8844], ["Si", "2i", 0.3775, 0.7251, 0.5947], ["Si", "2i", 0.4882, 0.6659, 0.8247], ["O", "2i", -0.0001, 0.6671, 0.0816], ["O", "2i", 0.0026, 0.9858, 0.8145], ["O", "2i", 0.0372, 0.2283, 0.5753], ["O", "2i", 0.0738, 0.4176, 0.3122], ["O", "2i", 0.2274, 0.9041, 0.6233], ["O", "2i", 0.2318, 0.0841, 0.0041], ["O", "2i", 0.288, 0.7811, 0.3136], ["O", "2i", 0.2863, 0.5741, 0.4897], ["O", "2i", 0.3003, 0.7058, 0.9057], ["O", "2i", 0.3478, 0.212, 0.8141], ["O", "2i", 0.3548, 0.488, 0.1261], ["O", "2i", 0.3823, 0.1373, 0.2114], ["O", "2i", 0.402, 0.569, 0.6947], ["O", "2i", 0.4142, 0.1732, 0.447]], "relaxed_in": "r²SCAN", "starting_structure": "a measured one from the Crystallography Open Database"}, "ground_state": {"method": "r²SCAN", "program": "dft", "energy_above_hull_meV_per_atom": 7, "magnetic_order": "none"}, "notes_on_the_results": {"notes": ["The bands have a gap of 5.47 eV, against a gap of 5.46 eV without spin–orbit coupling.", "Within 0.3 eV of their bottom, the conduction bands have minima at Γ (one valley) and at Γ (one valley, 0.27 eV higher).", "The sums count the calculated bands' states within 1.2 eV of the band edges, with BoltzTraP2's limit on the Fermi function's argument (fd._FD_XMAX) set to 60. For the second set, our script finds the mean squared velocity at each energy in bins of 0.005 meV, on up to eight randomly shifted k-meshes.", "BoltzTraP2 interpolated the bands from 362 k-points that symmetry leaves distinct, and misses further points near the edges by about 1 meV. The crystal's lattice planes lie up to 12.0 Å apart, so each k-point near a band edge was put on a line of 12 across the zone, at right angles to those planes. As a check, the sums were repeated with lines of half as many, and with a Fourier series that is smoother from one line to the next, each time with other random shifts. That changes the given tables of Seebeck coefficients and conductivities by 3% or less, with a coefficient's size taken as at least 86 μV/K and at most 500.", "The remaining notes are on the crystal's structure and ground state.", "The crystal lies 7 meV per atom above another structure of this formula, a measured one (COD 2013549) in space group C2/m."]}, "run_times": {"this_property": ["r²SCAN+SOC single point with band energies, 2 runs (44 atoms, 18 k-points): 59 s (bands at 46 k-points) and 74 s (bands at 83 k-points) on 16 vCPUs.", "r²SCAN+SOC single point with band energies, 3 runs (44 atoms, 18 k-points, bands at 93 k-points): 3.3 to 6.1 min each on 16 vCPUs (Intel Xeon), summing to 15 min.", "BoltzTraP2, band interpolation and Boltzmann transport, 3 runs (44 atoms, 27 bands): from 27 s to 28 s (both of those: 362 irreducible k-points) on 4 vCPUs (AMD EPYC), summing to 83 s.", "BoltzTraP2, band interpolation and search for valleys (44 atoms, 27 bands, 89 irreducible k-points): 3 s on 4 vCPUs (AMD EPYC).", "Together these used 4.6 vCPU-hours."]}}